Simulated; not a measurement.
{"formula": "SrSiTeO6", "space_group": "P-31c", "property": "electric field gradients and quadrupole couplings", "method": {"name": "r²SCAN", "program": "dft", "known_error": "In our tests on 74 crystals, 83 quadrupole couplings of various elements lay typically 10% from the measured ones, and within 25% four times in five, though small ones can be far off."}, "notes": ["The gradients are for atoms at rest. Vzz is the tensor's principal value of largest size. A coupling is the size of eQVzz/h, for the isotope's tabulated quadrupole moment Q (Stone, IAEA, INDC(NDS)-0833, 2021).", "Spin–orbit coupling is left out, which can move the gradients at and beside Te. In our tests it moved some heavy elements' by next to nothing, and Bi's in Bi₂Se₃ by over half.", "The remaining notes are on the crystal's structure and ground state.", "The gap in r²SCAN is typically 20 to 30% too narrow, by our tests."], "structure": {"cell": {"a": 4.953, "c": 10.873}, "sites": [["Sr", "2b", 0, 0, 0], ["Si", "2c", "1/3", "2/3", 0.25], ["Te", "2d", "2/3", "1/3", 0.25], ["O", "12i", 0.0189, 0.3913, 0.1542]], "relaxed_in": "r²SCAN", "starting_structure": "a calculated one from the Alexandria database"}, "values": {"sites": {"Sr": {"Vzz_1e21_V_per_m2": -7.21, "asymmetry": 0.0, "isotope": "87Sr", "quadrupole_coupling_size_MHz": 53.2, "highest_NQR_line_MHz": 8.86}, "Si": {"Vzz_1e21_V_per_m2": 0.147, "asymmetry": 0.0}, "Te": {"Vzz_1e21_V_per_m2": 3.36, "asymmetry": 0.0}, "O": {"Vzz_1e21_V_per_m2": 10.1, "asymmetry": 0.68, "Vzz_axis": "at 58° to its shortest bond (to Si)", "isotope": "17O", "quadrupole_coupling_size_MHz": 6.24, "highest_NQR_line_MHz": 1.74}}}, "ground_state": {"method": "r²SCAN", "program": "dft", "energy_above_hull_meV_per_atom": 8, "magnetic_order": "none"}, "notes_on_the_results": {"notes": ["By Löwdin's projections, O's p orbital along the axis of Vzz holds 1.50 electrons, and the two across it 1.78 each on average. These counts move charge from anions to cations, so they compare only between sites with like neighbours, and to about 0.03 electron. In our tests such counts followed large changes of a gradient, but not always those of about 10%."]}, "run_times": {"this_property": ["r²SCAN single point with electric field gradients (18 atoms, 256 k-points): 15 s on 4 vCPUs (AMD EPYC).", "r²SCAN single point (18 atoms, 256 k-points): 18 s on 4 vCPUs (AMD EPYC).", "Together these used 2.2 vCPU-minutes."]}}